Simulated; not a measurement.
{"formula": "Pb2NbO2(SeO3)2Cl", "space_group": "P2_1", "property": "band gap", "method": {"name": "HSE06, without phonons or spin–orbit coupling, but for the values that name the coupling", "program": "dft", "known_error": "In our tests on 25 oxides of early transition metals to which it gave 2 to 4 eV, HSE06 missed the measured gap, mostly an edge of absorption, by 0.4 eV on average, and was usually too wide."}, "notes": ["HSE06's band edges were sought on its k-mesh, at points where the ground state's bands lie at or near their edges, and where its own levels pointed to a narrower gap. So a place that symmetry doesn't fix is usually taken from those bands, and is only rough.", "The change that spin–orbit coupling makes to the gap is from HSE06 made self-consistent with it.", "In our tests on five halides of Tl or Pb, HSE06's gap with the coupling was 0.4 to 1.0 eV narrower than the measured one.", "Coordinates of k are in the reciprocal axes of the conventional cell."], "structure": {"cell": {"a": 8.656, "b": 5.429, "c": 10.803, "beta": 112.31}, "sites": [["Pb", "2a", 0.1837, 0, 0.202], ["Pb", "2a", 0.3122, 0.4523, 0.5213], ["Nb", "2a", 0.342, 0.4465, 0.9302], ["Se", "2a", 0.1142, 0.9479, 0.7932], ["Se", "2a", 0.483, 0.4443, 0.2715], ["Cl", "2a", 0.1421, 0.9306, 0.4523], ["O", "2a", 0.0918, 0.3998, 0.2654], ["O", "2a", 0.1262, 0.2184, 0.8807], ["O", "2a", 0.1759, 0.7344, 0.923], ["O", "2a", 0.3185, 0.3815, 0.1267], ["O", "2a", 0.3289, 0.505, 0.7648], ["O", "2a", 0.421, 0.6967, 0.3339], ["O", "2a", 0.4383, 0.2198, 0.3672], ["O", "2a", 0.4695, 0.1415, 0.9637]], "relaxed_in": "r²SCAN", "starting_structure": "a measured one from the Crystallography Open Database"}, "values": {"band_gap_eV": 3.59, "gap_type": "indirect", "valence_top_at": "near k = (0, 0.38, 0.5)", "conduction_bottom_at": "Γ", "least_direct_gap_eV": 3.75, "least_direct_gap_at": "zone-boundary point k = (0, 0, 0.5)", "band_gap_with_spin_orbit_eV": 3.58, "least_direct_gap_with_spin_orbit_eV": 3.76}, "measured": ["Measured on Pb2NbO2(SeO3)2Cl (monoclinic): band gap 3.67 eV."], "ground_state": {"method": "r²SCAN", "program": "dft", "energy_above_hull_meV_per_atom": 0, "band_gap_eV": 2.77, "band_gap_with_spin_orbit_eV": 2.76, "magnetic_order": "none"}, "run_times": {"this_property": ["HSE06 single point with band energies (28 atoms, 30 k-points, bands at 7 k-points): 61 s on 32 vCPUs (AMD EPYC).", "HSE06 single point with band energies (28 atoms, 9 k-points, bands at 2 k-points): 55 s on 16 vCPUs (AMD EPYC).", "HSE06+SOC single point with band energies (28 atoms, 9 k-points, bands at 2 k-points): 3.6 min on 32 vCPUs (AMD EPYC).", "Together these used 2.7 vCPU-hours."]}}